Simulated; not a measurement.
{"formula": "GeAsSe", "space_group": "C2/m", "property": "point defect", "of": {"defect": "I on Se's site"}, "method": {"name": "HSE06 supercell at one k-point, with the atoms held where r²SCAN+rVV10 left them after a search in PBEsol, and corrected for its size", "program": "VASP 6.6.1, with our DFT code for the band gap and the permittivities, our DFT code for the step to the valence-band top, and pydefect 0.10.1 for the correction", "known_error": "Twenty donors' levels were 0.13 eV from measured ones on average, but the eight deeper than 0.1 eV were 0.3 off and the worst 1.2. Any check of this hybrid's levels against measurement, here or in the notes, used r²SCAN's step from the supercell's highest filled level to the valence-band top. None was repeated with the hybrid's own step, which is used here. That step is calculated in our DFT code, and is taken to be the same in VASP."}, "notes": ["Charges from +1 to −1 were calculated, in a supercell of 48 atoms whose images lie 10.2 Å apart. There, at one mean-value k-point, away from Γ, VASP relaxed eight defect structures with PBEsol, and then, with r²SCAN+rVV10, the best at each charge that the defect held. A relaxation stops, often at its first step in the second functional, once it is predicted to gain under 4 meV more in the first or 8 meV in the second, and that gain is counted. One that runs out of steps may have up to 50 meV left. The size correction (after Kumagai and Oba) uses a static permittivity of 8.3 to 14.9 by axis.", "Only the nearest neighbours are listed, so longer bonds may be left out."], "caution": "Some of these results are doubtful; see the notes after them.", "values": {"host_band_gap_eV": 1.08, "stable_charges": [1, 0, -1], "transition_levels": [{"charges": "+1/0", "above_valence_band_eV": 0.77, "below_conduction_band_eV": 0.31}, {"charges": "0/-1", "above_valence_band_eV": 1.02, "below_conduction_band_eV": 0.06}]}, "structure": {"cell": {"a": 11.511, "b": 3.84, "c": 6.773, "beta": 93.78}, "sites": [["Ge", "4i", 0.0514, 0, 0.2916], ["As", "4i", 0.4003, 0, 0.9192], ["Se", "4i", 0.1454, 0, 0.6151]], "relaxed_in": "r²SCAN+rVV10", "starting_structure": "a calculated one from the Alexandria database"}, "ground_state": {"method": "r²SCAN+rVV10", "program": "our DFT code", "energy_above_hull_meV_per_atom": 59, "magnetic_order": "none"}, "notes_on_the_results": {"notes": ["VASP then ran HSE06 on three of the defect's structures and on the perfect cell, with the atoms held. Those are the states that were stable in r²SCAN or might become so, and the hybrid hasn't tested any other charge. The valence-band top is the perfect cell's highest level, moved by HSE06's own step from its k-point to the true top, and the gap of 1.1 eV is HSE06's by our DFT code. The step from the perfect cell's highest filled level to the valence-band top is 0.11 eV, by two HSE06 runs in our DFT code on r²SCAN+rVV10's structures: the perfect supercell at its one k-point, and the crystal's own cell on a k-mesh. Having only one k-point shifts that level, usually downwards through the exact exchange, and counting the step from it cancels that error.", "As the Fermi level rises through the gap, the defect's charge goes from +1 to 0, then −1. (+1/0) lies 0.77 eV above the valence-band top and 0.31 eV below the conduction-band bottom. (0/−1) lies 1.02 eV above the valence-band top and 0.06 eV below the conduction-band bottom.", "Counting from the valence-band top, the study from r²SCAN+rVV10's energies, in the same gap, has (+1/0) at 0.68 eV; (0/−1) at 0.90 eV. Not all of that study's levels are settled.", "At a charge of +1, it has 2 Ge at 2.68 Å, where Se had 2 Ge at 2.38 Å. At a charge of 0, with one unpaired electron and 58% of the atoms' spin on four Ge, two As and one Se, it has 2 Ge at 2.71 Å, where Se had 2 Ge at 2.38 Å. At a charge of −1, it has 2 Ge at 2.67 to 2.86 Å, where Se had 2 Ge at 2.38 Å, and one Ge atom has moved 0.7 Å away from the defect's site.", "The level (0/−1) lies so near the conduction-band bottom that the charge −1 may not be stable.", "The remaining notes are on the crystal's structure and ground state.", "The crystal lies 59 meV per atom above another structure of this formula, a measured one (COD 1524563) in space group Pnna.", "At its size, the gap in r²SCAN+rVV10 is typically 20 to 40% too narrow, by our tests, and can be under half the real one."]}, "run_times": {"this_property": ["Our DFT code, r²SCAN single point, 2 runs (6 atoms): 5 s (60 k-points) and 12 s (288 k-points) on 4 vCPUs (AMD EPYC).", "Our DFT code, r²SCAN single point with band energies (6 atoms, 162 k-points, bands at 235 k-points): 8 s on 16 vCPUs (AMD EPYC).", "Our DFT code, r²SCAN single point with band energies, 3 runs (6 atoms): from 8 s (162 k-points, bands at 15 k-points) to 12 s (162 k-points, bands at 50 k-points) on 4 vCPUs (AMD EPYC), summing to 30 s.", "Our DFT code, HSE06 single point with band energies (6 atoms, 108 k-points, bands at 6 k-points): 99 s on 16 vCPUs (AMD EPYC).", "Our DFT code, r²SCAN DFPT Γ-point phonons, permittivity and Born charges with their ground state (6 atoms, 288 k-points, further k-points of its own for the field's response): 87 s on 16 vCPUs (AMD EPYC).", "pydefect, finite-size charge corrections, 9 runs: 2 to 3 s each on 4 vCPUs (AMD EPYC), summing to 24 s.", "Our DFT code, HSE06 single point of the perfect supercell for the step to the valence-band top (48 atoms, 1 k-point): 24 s on 16 vCPUs (Intel Xeon).", "Our DFT code, HSE06 single point with band edges for the step to the valence-band top (6 atoms, 140 k-points): 25 s on 16 vCPUs (Intel Xeon).", "Its runs, timed or not, include those on the perfect crystal, and the semilocal search for the defect's structures."]}}